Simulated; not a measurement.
{"formula": "BaY2CrN4", "space_group": "Cmcm", "property": "magnetic ground state among collinear orders", "method": {"name": "r²SCAN", "program": "dft", "known_error": "On metals of V to Ni other than oxides and halides in our tests, it told rightly whether a magnet has a net moment or is an antiferromagnet in 82 of 96, made strong magnets' net moments 14% too large on average, and gave moments to 13 of 22 that have no magnetic order. Its competing phases and elements may have used any of our builds. Put on one zero, their energies agreed within 0.13 meV per atom in nine of ten, but about one magnetic run in fifty ended in another state."}, "notes": ["The moments are spins alone, and a site's is that within a sphere whose radius is about 0.4 of its atom's shortest bond.", "A label such as N2 counts that element's sites, in the structure's order.", "Plain r²SCAN's moments in the antiferromagnetic metals that we tested were about right where the measured ones are large, but 1 to 2 μB too high where those are about 2 μB or less. Plain r²SCAN also gives moments, small or large, to many metals that have no magnetic order."], "caution": "Some of these results are doubtful; see the notes after them.", "values": {"magnetic_order": "antiferromagnetic", "kind_of_order_is_decided_in_this_method": true, "net_moment_μB_per_formula_unit": 0.0, "site_moments_μB": {"Cr": [1.4, -1.4], "N2": [0.1, -0.1], "N3": [0.04, -0.04]}, "list_of_orders": [{"order": "the ground state's order (spins opposed in none of the Cr–Cr pairs at 3.46 Å, all at 6.31 Å and none at 6.37 Å)", "energy_meV_per_magnetic_atom": -7.5}, {"order": "parallel spins", "energy_meV_per_magnetic_atom": 0}, {"order": "spins opposed in none of the Cr–Cr pairs at 3.46 Å, none at 6.31 Å and half at 6.37 Å", "energy_meV_per_magnetic_atom": 7.0}, {"order": "spins opposed in none of the Cr–Cr pairs at 3.46 Å, all at 6.31 Å and half at 6.37 Å", "energy_meV_per_magnetic_atom": 7.1}, {"order": "spins opposed in all of the Cr–Cr pairs at 3.46 Å, half at 6.31 Å and half at 6.37 Å", "energy_meV_per_magnetic_atom": 101}]}, "structure": {"cell": {"a": 3.456, "b": 12.15, "c": 11.724}, "sites": [["Ba", "4c", 0, 0.0896, 0.25], ["Y", "8f", 0, 0.3695, 0.0414], ["Cr", "4c", 0, 0.8217, 0.25], ["N", "4a", 0, 0, 0], ["N", "4c", 0, 0.3954, 0.25], ["N", "8f", 0, 0.256, 0.62]], "relaxed_in": "r²SCAN", "starting_structure": "a calculated one from the Alexandria database"}, "ground_state": {"method": "r²SCAN", "program": "dft", "energy_above_hull_meV_per_atom": 94}, "notes_on_the_results": {"notes": ["By their coarse meshes of k-points, the list's energies can be several meV off.", "Spins are parallel out to 3.46 Å, and opposed in all of the Cr–Cr pairs at 6.32 Å and in none at 6.35 Å. The spins form (010) layers 1.7 to 4.3 Å apart, two up and two down.", "This is the lowest state found from 17 collinear starts. The list's distances and energies, per Cr, are from rougher runs with fewer k-points, on the structure relaxed from parallel spins. With the two compared states relaxed and with the full k-points, this state lies 10.2 meV per Cr below parallel spins. The list leaves out further states, from +15.4 up.", "The ground state's bands, in r²SCAN, touch or overlap only slightly, and that functional can close a real gap."]}}